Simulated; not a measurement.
{"formula": "Ba4Nb14O23", "space_group": "Cmmm", "property": "optical response and colour of a metal", "method": {"name": "r²SCAN", "program": "dft", "known_error": "In our tests on 21 metals, its reflectance near 633 nm missed the measured one by 4 percentage points in the median, but by 19 to 28 in copper, TiN and AuAl₂, and in an earlier test by 38 in VN."}, "notes": ["The spectrum is that of independent particles, without local fields or spin–orbit coupling. The free electrons' damping isn't calculated, but taken as 0.1 eV. The transitions between bands are smeared by 0.1 eV, and their lifetimes, which would smooth peaks and dips, are left out.", "A reflectance is a flat surface's at normal incidence, and the colour is that of its mirror reflection in daylight. They and ε are means over polarisations. The film is free-standing and has that mean ε, and the sunlight is AM1.5G. The sphere is far smaller than the wavelength, and a value for a range is a mean over photon energy.", "Correlation, which makes the electrons of a narrow d band heavier, is left out, so the real plasma energies are probably lower.", "The lowest plasmon is taken as the first energy at which ε₁ rises through zero with an ε₂ under 2, or under 5 if that zero is sharp. The strongest peak of energy loss can lie far higher. Over 8 eV ε₁ often grazes zero, so the plasmon can be many eV wide, and another zero could have counted. Its energy hasn't been tested against measurement."], "values": {"unscreened_plasma_energy_of_free_electrons_eV": 1.98, "least_unscreened_plasma_energy_over_polarisations_eV": 1.06, "polarisation_of_plasmon_and_onset": "along c", "lowest_plasmon_eV": 13.34, "interband_onset_eV": null, "reflectance_percent": {"450 nm": 29, "550 nm": 36, "633 nm": 38, "650 nm": 38}, "permittivity_at_633_nm": {"ε1": 6.3, "ε2": 11}, "interband_ε2": {"0.5 eV": 18, "0.75 eV": 15, "1 eV": 9.1, "1.25 eV": 8.5, "1.5 eV": 7.2, "2 eV": 11, "3 eV": 6.9, "5 eV": 7.1}, "colour_CIELAB": {"L*": 66, "a*": 0, "b*": 9, "C*": 9}, "sunlight_absorbed_by_an_opaque_piece_percent": 64, "daylight_through_a_10_nm_film_percent": 43, "width_of_hyperbolic_range_eV": 0.17, "absorption_of_a_small_sphere_in_water_um2_per_um3": {"400 to 700 nm": 17, "700 to 1350 nm": 7.2}, "mean_interband_ε2_from_800_to_2500_nm": 11}, "structure": {"cell": {"a": 12.471, "b": 20.834, "c": 4.154}, "sites": [["Ba", "8p", 0.1692, 0.3981, 0], ["Nb", "2a", 0, 0, 0], ["Nb", "2c", 0.5, 0, 0.5], ["Nb", "4h", 0.1632, 0, 0.5], ["Nb", "4i", 0, 0.2034, 0], ["Nb", "4j", 0, 0.099, 0.5], ["Nb", "4j", 0, 0.2975, 0.5], ["Nb", "8q", 0.1598, 0.201, 0.5], ["O", "2b", 0.5, 0, 0], ["O", "4g", 0.1706, 0, 0], ["O", "4h", 0.339, 0, 0.5], ["O", "4i", 0, 0.1002, 0], ["O", "4i", 0, 0.3039, 0], ["O", "4j", 0, 0.4045, 0.5], ["O", "8p", 0.1668, 0.1962, 0], ["O", "8q", 0.1665, 0.3014, 0.5], ["O", "8q", 0.1699, 0.0996, 0.5]], "relaxed_in": "r²SCAN", "starting_structure": "a measured one from the Crystallography Open Database"}, "ground_state": {"method": "r²SCAN", "program": "dft", "energy_above_hull_meV_per_atom": 0, "magnetic_order": "none"}, "notes_on_the_results": {"notes": ["The free electrons' plasma energy is 1.98 eV (1.1 along a, 1.4 along b and 2.9 along c). The plasmon is given for light polarised along c, where the crystal conducts best. That polarisation's ε₁ first rises through zero at 0.86 eV, but with an ε₂ of 4.6 that is too damped to count as a plasmon. With such a loss a zero counts only if its width is under a fifth of its energy, and this one's is 0.19 eV, which depends on the assumed damping. The lowest zero that is sharp, or has little loss, is the plasmon at 13.34 eV.", "Up to 8 eV, the mean ε₂ of the transitions between bands has local peaks of 11 at 2.0 eV and 7.6 at 5.6 eV. For light polarised along c, the ε₂ of the transitions between bands is already over 1 at 0.3 eV, the lowest energy that is looked at, so no onset is given. A clear window, in which it stays under 1 just above the plasmon, is looked for only where the plasmon lies under 5 eV.", "At 633 nm, by axis, ε is 6.8 + 8.3i along a, 5.4 + 14i along b and 6.8 + 11i along c. Depending on the polarisation, it reflects 33% along a, 43% along b and 39% along c, a contrast of 10 points.", "Between 0.5 and 5 eV, a small sphere of it in water absorbs with its most prominent peak at 3.52 eV, where its cross-section for each volume is 30 μm² per μm³ and ε is 1.8 + 4.6i for the polarisation that absorbs most. By 5 eV that cross-section has risen further, to 37. The sphere's plasmon needs ε₁ near −3.5 and a small ε₂.", "From 0.49 eV to 0.66 eV the crystal is hyperbolic: ε₁ is negative for one polarisation and positive for another, and in both larger in size than ε₂. The loss matters least at 0.60 eV, where ε is 16 + 16i along a, −0.18 + 26i along b and −16 + 11i along c. Its lower end is set by the positive ε₁, where ε is 15 + 15i along a. Its upper end is set by the positive ε₁, where ε is 18 + 18i along a."]}, "run_times": {"this_property": ["r²SCAN single point with independent-particle optics (41 atoms, 144 k-points, 258 empty bands): 3.3 h on 16 vCPUs (AMD EPYC)."]}}